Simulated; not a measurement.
{"formula": "Nb4AlC3", "space_group": "P6_3/mmc", "property": "surface energy and work function", "of": {"face": "(0 0 0 1)", "terminations": ["Al, with Nb at 2.26 Å beneath it as cut", "Nb, with C at 1.18 Å beneath it as cut"]}, "method": {"name": "r²SCAN on a slab", "program": "dft", "known_error": "In our r²SCAN tests, work functions were 0.2 eV too low on average and up to 0.7 (37 faces of 16 crystals), and five elements' mean surface energies within 21% of measurement; compounds' are untested."}, "notes": ["The surface stress is rough: in our test on one face of a metal, it went from 0.8 to 1.9 N/m with the mesh and the thickness.", "The cut breaks 35.1 Nb–Al (2.90 Å) bonds per nm², for the two new faces together.", "The slab's two sides differ, so its energy and stress are their means, and any pair of numbers is in the order of the terminations.", "The slab is bare and stoichiometric. A learned potential (PET-OMat) chose its cut and starting positions, from which r²SCAN relaxed it, with its middle held. A reconstruction may have been missed, and no other thickness was tried."], "structure": {"cell": {"a": 3.142, "c": 24.278}, "sites": [["Nb", "4e", 0, 0, 0.157], ["Nb", "4f", "1/3", "2/3", 0.0552], ["Al", "2c", "1/3", "2/3", 0.25], ["C", "2a", 0, 0, 0], ["C", "4f", "1/3", "2/3", 0.6083]], "relaxed_in": "r²SCAN", "starting_structure": "a calculated one from the Materials Project", "slab": {"atoms": 16, "thickness_A": 24.3, "surface_cell": {"a": 3.14, "b": 3.14, "gamma": 120.0}}}, "values": {"mean_surface_energy_J_per_m2": 2.34, "work_function_eV": [4.27, 4.5], "mean_tensile_surface_stress_averaged_over_directions_N_per_m": 1.9, "outer_atoms_move_out_from_slab_middle_A": [{"Al": -0.01}, {"Nb": -0.04}]}, "ground_state": {"method": "r²SCAN", "program": "dft", "energy_above_hull_meV_per_atom": 10, "magnetic_order": "none"}, "run_times": {"this_property": ["The learned potential PET-OMat, first guess at the structure, which DFT may not use (16 atoms): 8 s on 4 vCPUs (AMD EPYC).", "The learned potential PET-OMat, screening and relaxations of candidate slabs, 4 runs: from 32 s (at most 112 atoms, 1 face) to 1.9 min (at most 112 atoms, 11 faces) on 16 vCPUs, summing to 5.0 min.", "r²SCAN relaxation in a fixed cell, 3 runs (cell with vacuum): from 26 s (16 atoms, 144 k-points, 5 steps) to 23 min (64 atoms, 24 k-points, 6 steps) on 16 vCPUs (AMD EPYC), summing to 31 min.", "r²SCAN single point, 6 runs: from 7 s (16 atoms, 972 k-points) to 8.6 min (64 atoms, 54 k-points, cell with vacuum) on 16 vCPUs, summing to 12 min.", "Together these used 13 vCPU-hours.", "These runs were for 3 cuts of its faces together."]}}